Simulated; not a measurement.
{"step": "cyclo[CH(SiCl)CHCHCHCH]* → cyclo[CH(Si)CHCHCHCH]* + Cl*", "face": "PtSi(011)", "about": "Part of a network of reactions for the thermal atomic layer deposition of PtSi on itself. The slab was cut from the crystal at rev-vdW-DF2's lattice (a = 5.657, b = 3.626, c = 5.967 Å), and is 8.2 Å thick, with its lowest 50% of atoms held and Si outermost. In rev-vdW-DF2 it had the lowest surface energy of 37 endings of 9 low-index faces that aren't polar, each in its smallest cell, at chemical potentials midway between those of the film's equilibria with its two neighbouring solids. In rev-vdW-DF2's tests of this slab with Cl, CO and an adatom, a finer k-mesh than the energies' moved an energy of adsorption by up to 0.02 eV (1.4%), and more held layers by 0.11 eV (9.7%), where the percentages are of those energies' mean size.", "method": "Plane-wave PAW DFT in our DFT code. rev-vdW-DF2 made the structures and vibrations, from starts that learned potentials proposed, and r²SCAN+rVV10, optB88-vdW and RPBE are single points on those structures. optB88-vdW is close kin to rev-vdW-DF2, so their agreement shows little, and RPBE has no dispersion, so it binds large fragments too weakly. A star marks what is adsorbed. Each fragment is alone in its cell on a clean face, where a film that grows is crowded and rough. Energies are electronic, with no zero-point energy unless they say so. The slab is Pt48Si48, with its lowest 48 atoms held, in a cell of 1.58 nm² by 25 Å, with a dipole correction. Its k-mesh is 2×2 shifted for structures and 2×2 shifted for energies, which are extrapolated from a Gaussian smearing of 0.2 eV. Each energy had a search for lower electronic states. rev-vdW-DF2's also tested for a magnet, and the other methods have spin only where it found one. Wavenumbers are with the slab held still, so by the reduced mass the stretch of a bond to one of its atoms is too low, by up to about half where that atom is much the lighter. Reactants and products are each at their lowest found, and apart, from runs that aren't among those timed here. Atoms count as bonded within 1.22 times the sum of their covalent radii plus 0.1 Å, and hollows of different stacking aren't told apart.", "search": "The learned potential PET-MAD began 18 scans and 40 guesses with the bonds half made, and refined the lowest, which it also tried at 24 other places. Another learned potential climbed from 32 copies of the lowest tops. DFT tried 1 of the lowest paths, and a lower one may exist. Moves between sites and conformers are taken to be faster than the step. One calculator jumped between all these structures, which is the likely cause of any warning on its trajectory's energy.", "known_errors": ["Against 15 barriers of small molecules on Ru, Rh, Ir and NiAl, derived from measurements (three are those of functionals that match molecular beams, one of them RPBE), the mean absolute error was 0.41 eV (46% of the mean size) in rev-vdW-DF2, 0.50 (55%) in r²SCAN+rVV10, 0.35 (39%) in optB88-vdW and 0.16 (18%) in RPBE. On average rev-vdW-DF2 put the 7 from the gas 0.56 eV (77%) too low, the 5 splittings on the surface 0.29 eV (31%) too low and the 3 recombinations 0.28 eV (22%) too high. In rev-vdW-DF2, 29 differences between them of over 0.2 eV (0.87 on average) were 58% off, and 86% had the right sign. So rev-vdW-DF2 missed our pass mark (0.2 eV and 25%, with differences under 50% off and 85% right in sign). RPBE met it. Trends between faces are barely tested. No measured case had a halogen, a precursor or a large ligand, or was on Mo or a silicide.", "A random 162 steps were searched again on PET-MAD alone, about three times as hard and from another seed. In rev-vdW-DF2 its top was over 0.1 eV lower (about 14% of a typical barrier) in 24, and that much higher in 11. Only 10 of the lower ones were converged saddles that lead to the products, and those were at most 0.5 eV lower.", "As a test of the program alone, VASP made r²SCAN+rVV10 single points on the same structures for 1099 steps of smaller fragments without spin. Its barriers differed from our DFT code's by a mean 0.004 eV (0.6% of their mean size), and by at most 0.03."], "outcome": "On the lowest proposed path DFT couldn't converge this step's saddle, so the barrier is only an estimate, which may be too high or too low. The top is no stationary point: DFT relaxed it with its reacting coordinates held where PET-MAD's path was highest, and with springs on any other bond within the adsorbate that was about to part. ", "reaction_energy_eV": {"rev-vdW-DF2": -0.18, "r²SCAN+rVV10": -0.22, "optB88-vdW": -0.08, "RPBE": -0.32, "range": "0.24 eV, 120% of their mean size (0.14 eV without RPBE)", "signs": "agree"}, "in_rev-vdW-DF2": {"apart": {"cyclo[CH(SiCl)CHCHCHCH]*": "Si to 1 Pt and 1 Si; C to 1 Si (×2)", "Cl*": "Cl to 1 Si", "cyclo[CH(Si)CHCHCHCH]*": "Si to 3 Pt and 2 Si; C to 1 Si (×2)"}, "at_the_top": {"bonds_to_the_slab_Å": {"Cl1–Si(s)": [2.42], "Si2–Pt(s)": [2.41, 2.47, 2.94], "Si2–Si(s)": [2.92], "C5–Si(s)": [1.98], "C11–Si(s)": [1.96]}, "own_bonds_Å": {"Cl1–Si2": 2.35, "Si2–C3": 1.93, "C3–C5": 1.57, "C5–C7": 1.5, "C7–C9": 1.35, "C3–C11": 1.57, "C9–C11": 1.5}, "bader_charge_e": -0.74, "bader_charges_e": {"Cl1": -0.65, "Si2": 1.54, "C3": -0.61, "C5": -0.55, "C7": -0.05, "C9": -0.04, "C11": -0.58}, "work_function_eV": {"clean": 5.07, "with_it": 4.51}, "d_band_centre_of_the_bonded_atoms_when_clean_eV": -3.44, "largest_move_of_a_slab_atom_Å": 0.28, "wavenumbers_cm-1": "7i 83 117 137 161 183 215 269 328 344 364 460 606 665 730 748 760 857 899 916 959 982 1024 1036 1092 1099 1146 1213 1221 1303 1561 2923 2963 2985 3085 3107", "structure_Å": "Cl1 0.00 0.00 2.02; Si2 -1.89 0.49 0.72; C3 -3.33 0.49 2.00; H4 -2.93 0.41 3.03; C5 -4.49 -0.55 1.84; H6 -4.30 -1.47 2.42; C7 -5.69 0.24 2.28; H8 -6.66 -0.22 2.47; C9 -5.46 1.56 2.26; H10 -6.21 2.33 2.44; C11 -4.05 1.88 1.86; H12 -3.56 2.67 2.45; Si(s) 0.99 -0.58 -0.11; Pt(s) -3.13 0.09 -1.31; Pt(s) -1.00 -1.81 -0.88; Pt(s) -1.59 2.49 -0.70; Si(s) -3.96 2.42 -0.02; Si(s) -4.96 -1.00 -0.03"}}, "run_times": ["a search for a fragment's poses with the learned potential PET-MAD (108 atoms): 850 s on 16 vCPUs (AMD EPYC).", "a search for a step's saddles with the learned potential PET-MAD (108 atoms): 759 s on 16 vCPUs (AMD EPYC).", "rev-vdW-DF2 search for a saddle and its ends in our DFT code, with the learned potential PET-MAD choosing the steps (108 atoms): 1,701 s on 16 vCPUs (AMD EPYC).", "rev-vdW-DF2 relaxation of a slab in our DFT code (96 atoms): 43 s on 16 vCPUs (AMD EPYC).", "rev-vdW-DF2 single point on a slab in our DFT code, with a search for lower electronic states, 3 runs (96 to 108 atoms): 25 to 793 s each on 16 vCPUs (AMD EPYC, Intel Xeon).", "r²SCAN+rVV10 single point on a slab in our DFT code, with a search for lower electronic states, 2 runs (96 to 108 atoms): 137 to 170 s each on 16 vCPUs (AMD EPYC).", "optB88-vdW single point on a slab in our DFT code, with a search for lower electronic states, 2 runs (96 to 108 atoms): 42 to 86 s each on 16 vCPUs (AMD EPYC, Intel Xeon).", "RPBE single point on a slab in our DFT code, with a search for lower electronic states, 2 runs (96 to 108 atoms): 25 to 27 s each on 16 vCPUs (AMD EPYC).", "searches for saddles and their ends with a learned potential, and not DFT (108 atoms): 12 s on one shared H100.", "rev-vdW-DF2 force constants of an adsorbate by finite differences in our DFT code, 2 runs (108 atoms): 793 to 1,686 s each on 16 vCPUs (AMD EPYC, Intel Xeon)."]}